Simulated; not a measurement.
{"material": "β-Al₀.₅In₀.₅GaO₃/β-Al₀.₇₅In₀.₂₅GaO₃ on β-Al₀.₇₅In₀.₂₅GaO₃(010)", "family": "junctions of β-Ga₂O₃'s alloys", "design": {"substrate": "beta-Al0.75In0.25GaO3", "face": "010", "first": "beta-Al0.5In0.5GaO3", "second": "beta-Al0.75In0.25GaO3"}, "junction": "β-Al₀.₅In₀.₅GaO₃/β-Al₀.₇₅In₀.₂₅GaO₃ on β-Al₀.₇₅In₀.₂₅GaO₃(010)", "structure": "β-gallia", "substrate": "β-Al₀.₇₅In₀.₂₅GaO₃", "face": "(010)", "method": {"program": "dft", "version": "0.2.0 for most permittivities and relaxations of superlattices", "settings": "PAW at 520 eV. Each layer is relaxed in r²SCAN as a strained bulk crystal. Its band edges are those of a dielectric-dependent hybrid, which is PBE0 with its share of exact exchange set once to the inverse of the layer's electronic permittivity in r²SCAN. r²SCAN adds the shifts from a finer k-mesh and from spin–orbit coupling. The potentials at the atoms of an r²SCAN superlattice line up the two layers, whose middles are held while the interfaces relax, and the barriers are the mean of its two interfaces'."}, "check_against_measurements": {"summary": "The barrier for electrons was compared with 10 measured junctions of β-(Al,Ga)₂O₃ on β-Ga₂O₃ (Bhuiyan et al., 2020, 2021 and 2023; Wakabayashi et al., 2018), each a valence offset from photoemission plus measured gaps, with up to 52% Al, which was rounded to eighths. Its mean error was 0.07 eV in a value and 0.12 eV in a change between two junctions, but nine of the ten come from one laboratory and are uncertain by 0.15 to 0.2 eV, and four are on (100), which isn't offered here since its calculated value depends by up to 0.2 eV on where the alloy's cell is cut. The barrier for holes, on which the type of alignment rests, failed its check, and the face's effect, alloys with In or more Al, other substrates and the gaps are unchecked.", "properties": {"barrier for electrons": {"bar": "met", "least_change_taken_as_resolved": "0.2 eV"}}, "failed": {"barrier for holes": "an error in a change of 0.133 eV, against a bar of 0.06 and 0.125 for predicting no change"}}, "warnings": "An alloy is one small ordered cell, the interfaces are undoped, and the atoms don't vibrate. Whether a layer could be grown, or would relax its strain, separate or take another structure, is untested.", "definitions": "The barrier for electrons is the second layer's conduction edge less the first's, and that for holes is the first's valence edge less the second's. Of the four methods, the last is the result, and the only one that the check against measurements speaks of. The substrate only sets the lattice in the plane. Strain is positive under tension, against a lattice that in an alloy is interpolated linearly between calculated ones.", "barriers_from_the_first_layer_into_the_second_eV": {"r²SCAN": {"electrons": 0.583, "holes": 0.114}, "HSE06": {"electrons": 0.589, "holes": 0.139}, "dielectric-dependent hybrid": {"electrons": 0.635, "holes": 0.213}, "that hybrid with spin–orbit coupling": {"electrons": 0.636, "holes": 0.212}}, "calculated_alignment": "straddling (type I)", "layers": [{"material": "β-Al₀.₅In₀.₅GaO₃", "is_an_ordered_model_of_an_alloy": true, "strains_along_the_cell_vectors_in_the_plane_percent": [-1.31, -1.9], "principal_strains_in_the_plane_percent": [-2.26, -1.16], "strain_along_the_growth_percent": 1.15, "mean_bonds_A": {"In–O": 2.128, "Al–O": 1.963, "Ga–O in tetrahedra": 1.839}, "electronic_permittivity_r2scan": 3.61, "share_of_exact_exchange": 0.277, "orbitals_of_the_edges_r2scan": {"valence": {"O 2p": 0.985, "Ga 3d": 0.01}, "conduction": {"O 2s": 0.281, "O 2p": 0.092, "In 5s": 0.212, "In 5p": 0.012, "Al 3s": 0.073, "Ga 4s": 0.316, "Ga 4p": 0.01}}, "gap_eV": {"r²SCAN": 2.639, "HSE06": 3.713, "dielectric-dependent hybrid": 4.699, "that hybrid with spin–orbit coupling": 4.7}, "structure_before_relaxing_A": {"symbols": ["O", "O", "O", "O", "O", "O", "O", "O", "O", "O", "O", "O", "In", "In", "Al", "Al", "Ga", "Ga", "Ga", "Ga"], "cell": [[5.79, 0.0, 0.0], [-2.845791, 11.933369, 0.0], [0.0, 0.0, 3.13228]], "positions": [[0.167344, 1.969006, 0.0], [2.767448, 2.064473, 0.0], [0.076518, 5.918951, 0.0], [2.867691, 6.014418, 0.0], [0.176761, 9.868896, 0.0], [2.776865, 9.964363, 0.0], [4.290587, 0.047733, 1.56614], [1.599656, 3.902212, 1.56614], [4.19976, 3.997679, 1.56614], [-1.255551, 7.93569, 1.56614], [1.344553, 8.031157, 1.56614], [-1.346378, 11.885636, 1.56614], [3.004371, 4.057345, 0.0], [-0.060162, 7.876024, 0.0], [1.362733, 1.909339, 1.56614], [1.581476, 10.02403, 1.56614], [4.346929, 1.074003, 0.0], [-1.40272, 10.859366, 0.0], [0.020176, 4.892681, 1.56614], [2.924033, 7.040688, 1.56614]]}, "structure_after_relaxing_A": {"symbols": ["O", "O", "O", "O", "O", "O", "O", "O", "O", "O", "O", "O", "In", "In", "Al", "Al", "Ga", "Ga", "Ga", "Ga"], "cell": [[5.79, 0.0, 0.0], [-2.845791, 11.933369, 0.0], [0.0, 0.0, 3.135751]], "positions": [[0.192921, 1.828492, -0.0], [2.680465, 1.868824, 0.0], [0.095822, 5.790957, 0.0], [2.848387, 6.142412, -0.0], [0.263744, 10.064546, -0.0], [2.751288, 10.104877, 0.0], [4.326256, 0.040013, 1.567876], [1.485888, 3.699715, 1.567876], [4.295087, 3.873582, 1.567876], [-1.350878, 8.059787, 1.567876], [1.458321, 8.233654, 1.567876], [-1.382047, 11.893356, 1.567876], [2.950402, 4.005605, -0.0], [-0.006193, 7.927764, 0.0], [1.303401, 1.771636, 1.567876], [1.640808, 10.161733, 1.567876], [4.335593, 1.008065, 0.0], [-1.391384, 10.925304, -0.0], [0.027456, 4.811748, 1.567876], [2.916753, 7.121621, 1.567876]]}}, {"material": "β-Al₀.₇₅In₀.₂₅GaO₃", "is_an_ordered_model_of_an_alloy": true, "strains_along_the_cell_vectors_in_the_plane_percent": [0.0, 0.0], "principal_strains_in_the_plane_percent": [0.0, 0.0], "strain_along_the_growth_percent": -0.49, "mean_bonds_A": {"In–O": 2.13, "Al–O": 1.947, "Ga–O in tetrahedra": 1.844}, "electronic_permittivity_r2scan": 3.49, "share_of_exact_exchange": 0.287, "orbitals_of_the_edges_r2scan": {"valence": {"O 2p": 0.982, "Ga 3d": 0.01}, "conduction": {"O 2s": 0.294, "O 2p": 0.073, "In 5s": 0.153, "Al 3s": 0.122, "Ga 4s": 0.344, "Ga 4p": 0.009}}, "gap_eV": {"r²SCAN": 3.335, "HSE06": 4.442, "dielectric-dependent hybrid": 5.547, "that hybrid with spin–orbit coupling": 5.548}, "structure_before_relaxing_A": {"symbols": ["O", "O", "O", "O", "O", "O", "O", "O", "O", "O", "O", "O", "In", "Al", "Al", "Al", "Ga", "Ga", "Ga", "Ga"], "cell": [[5.79, 0.0, 0.0], [-2.845791, 11.933369, 0.0], [0.0, 0.0, 3.037]], "positions": [[0.167344, 1.969006, 0.0], [2.767448, 2.064473, 0.0], [0.076518, 5.918951, 0.0], [2.867691, 6.014418, 0.0], [0.176761, 9.868896, 0.0], [2.776865, 9.964363, 0.0], [4.290587, 0.047733, 1.5185], [1.599656, 3.902212, 1.5185], [4.19976, 3.997679, 1.5185], [-1.255551, 7.93569, 1.5185], [1.344553, 8.031157, 1.5185], [-1.346378, 11.885636, 1.5185], [3.004371, 4.057345, 0.0], [-0.060162, 7.876024, 0.0], [1.362733, 1.909339, 1.5185], [1.581476, 10.02403, 1.5185], [4.346929, 1.074003, 0.0], [-1.40272, 10.859366, 0.0], [0.020176, 4.892681, 1.5185], [2.924033, 7.040688, 1.5185]]}, "structure_after_relaxing_A": {"symbols": ["O", "O", "O", "O", "O", "O", "O", "O", "O", "O", "O", "O", "In", "Al", "Al", "Al", "Ga", "Ga", "Ga", "Ga"], "cell": [[5.79, 0.0, 0.0], [-2.845791, 11.933369, 0.0], [0.0, 0.0, 3.022105]], "positions": [[0.161648, 1.794958, -0.0], [2.673943, 1.900248, -0.0], [0.14448, 6.068286, 0.0], [2.919222, 6.204329, 0.0], [0.187159, 9.857999, -0.0], [2.715973, 9.954465, -0.0], [4.26565, -0.07098, 1.511052], [1.460451, 3.779613, 1.511052], [4.383364, 3.977913, 1.511052], [-1.143533, 7.99454, 1.511052], [1.336253, 8.132094, 1.511052], [-1.394857, 11.852549, 1.511052], [2.978129, 4.076707, 0.0], [0.004261, 7.948561, 0.0], [1.295653, 1.781348, 1.511052], [1.540155, 10.031874, 1.511052], [4.304867, 0.977028, -0.0], [-1.437656, 10.811824, -0.0], [0.067707, 5.015073, 1.511052], [2.979221, 7.245262, 1.511052]]}}], "superlattice": {"thicknesses_A": {"β-Al₀.₅In₀.₅GaO₃": 11.0, "β-Al₀.₇₅In₀.₂₅GaO₃": 10.6}, "atoms_held": [2, 5, 9, 12, 16, 19, 22, 25, 29, 32, 36, 39, 44, 47, 50, 53, 58, 61, 64, 67, 71, 74, 78, 81, 85, 88, 93, 96, 100, 103, 107, 110, 113, 116, 121, 124, 127, 130, 135, 138], "structure_before_relaxing_A": {"symbols": ["O", "O", "O", "O", "O", "O", "O", "O", "O", "O", "O", "O", "O", "O", "O", "O", "O", "O", "O", "O", "O", "O", "O", "O", "O", "O", "O", "O", "O", "O", "O", "O", "O", "O", "O", "O", "O", "O", "O", "O", "O", "O", "In", "In", "In", "In", "In", "In", "In", "Al", "Al", "Al", "Al", "Al", "Al", "Al", "Ga", "Ga", "Ga", "Ga", "Ga", "Ga", "Ga", "Ga", "Ga", "Ga", "Ga", "Ga", "Ga", "Ga", "O", "O", "O", "O", "O", "O", "O", "O", "O", "O", "O", "O", "O", "O", "O", "O", "O", "O", "O", "O", "O", "O", "O", "O", "O", "O", "O", "O", "O", "O", "O", "O", "O", "O", "O", "O", "O", "O", "O", "O", "O", "O", "In", "In", "In", "Al", "Al", "Al", "Al", "Al", "Al", "Al", "Al", "Al", "Al", "Al", "Ga", "Ga", "Ga", "Ga", "Ga", "Ga", "Ga", "Ga", "Ga", "Ga", "Ga", "Ga", "Ga", "Ga"], "cell": [[5.79, 0.0, 0.0], [-2.845791, 11.933369, 0.0], [0.0, 0.0, 21.552496]], "positions": [[0.192921, 1.828492, -0.0], [0.192921, 1.828492, 3.135751], [0.192921, 1.828492, 6.271502], [0.192921, 1.828492, 9.407253], [2.680465, 1.868824, 3.135751], [2.680465, 1.868824, 6.271502], [2.680465, 1.868824, 9.407253], [0.095822, 5.790957, -0.0], [0.095822, 5.790957, 3.135751], [0.095822, 5.790957, 6.271502], [0.095822, 5.790957, 9.407253], [2.848387, 6.142412, 3.135751], [2.848387, 6.142412, 6.271502], [2.848387, 6.142412, 9.407253], [0.263744, 10.064546, -0.0], [0.263744, 10.064546, 3.135751], [0.263744, 10.064546, 6.271502], [0.263744, 10.064546, 9.407253], [2.751288, 10.104877, 3.135751], [2.751288, 10.104877, 6.271502], [2.751288, 10.104877, 9.407253], [4.326256, 0.040013, 1.567876], [4.326256, 0.040013, 4.703627], [4.326256, 0.040013, 7.839378], [1.485888, 3.699715, 1.567876], [1.485888, 3.699715, 4.703627], [1.485888, 3.699715, 7.839378], [1.485888, 3.699715, 10.975129], [4.295087, 3.873582, 1.567876], [4.295087, 3.873582, 4.703627], [4.295087, 3.873582, 7.839378], [-1.350878, 8.059787, 1.567876], [-1.350878, 8.059787, 4.703627], [-1.350878, 8.059787, 7.839378], [-1.350878, 8.059787, 10.975129], [1.458321, 8.233654, 1.567876], [1.458321, 8.233654, 4.703627], [1.458321, 8.233654, 7.839378], [-1.382047, 11.893356, 1.567876], [-1.382047, 11.893356, 4.703627], [-1.382047, 11.893356, 7.839378], [-1.382047, 11.893356, 10.975129], [2.950402, 4.005605, -0.0], [2.950402, 4.005605, 3.135751], [2.950402, 4.005605, 6.271502], [2.950402, 4.005605, 9.407253], [-0.006193, 7.927764, 3.135751], [-0.006193, 7.927764, 6.271502], [-0.006193, 7.927764, 9.407253], [1.303401, 1.771636, 1.567876], [1.303401, 1.771636, 4.703627], [1.303401, 1.771636, 7.839378], [1.640808, 10.161733, 1.567876], [1.640808, 10.161733, 4.703627], [1.640808, 10.161733, 7.839378], [1.640808, 10.161733, 10.975129], [4.335593, 1.008065, -0.0], [4.335593, 1.008065, 3.135751], [4.335593, 1.008065, 6.271502], [4.335593, 1.008065, 9.407253], [-1.391384, 10.925304, 3.135751], [-1.391384, 10.925304, 6.271502], [-1.391384, 10.925304, 9.407253], [0.027456, 4.811748, 1.567876], [0.027456, 4.811748, 4.703627], [0.027456, 4.811748, 7.839378], [2.916753, 7.121621, 1.567876], [2.916753, 7.121621, 4.703627], [2.916753, 7.121621, 7.839378], [2.916753, 7.121621, 10.975129], [0.161648, 1.794958, 12.486181], [0.161648, 1.794958, 15.508286], [0.161648, 1.794958, 18.530391], [2.673943, 1.900248, 12.486181], [2.673943, 1.900248, 15.508286], [2.673943, 1.900248, 18.530391], [2.673943, 1.900248, 0.0], [0.14448, 6.068286, 12.486181], [0.14448, 6.068286, 15.508286], [0.14448, 6.068286, 18.530391], [2.919222, 6.204329, 12.486181], [2.919222, 6.204329, 15.508286], [2.919222, 6.204329, 18.530391], [2.919222, 6.204329, 0.0], [0.187159, 9.857999, 12.486181], [0.187159, 9.857999, 15.508286], [0.187159, 9.857999, 18.530391], [2.715973, 9.954465, 12.486181], [2.715973, 9.954465, 15.508286], [2.715973, 9.954465, 18.530391], [2.715973, 9.954465, 0.0], [1.419859, 11.862389, 10.975128], [1.419859, 11.862389, 13.997233], [1.419859, 11.862389, 17.019338], [1.419859, 11.862389, 20.041443], [1.460451, 3.779613, 13.997233], [1.460451, 3.779613, 17.019338], [1.460451, 3.779613, 20.041443], [4.383364, 3.977913, 10.975128], [4.383364, 3.977913, 13.997233], [4.383364, 3.977913, 17.019338], [4.383364, 3.977913, 20.041443], [-1.143533, 7.99454, 13.997233], [-1.143533, 7.99454, 17.019338], [-1.143533, 7.99454, 20.041443], [1.336253, 8.132094, 10.975128], [1.336253, 8.132094, 13.997233], [1.336253, 8.132094, 17.019338], [1.336253, 8.132094, 20.041443], [-1.394857, 11.852549, 13.997233], [-1.394857, 11.852549, 17.019338], [-1.394857, 11.852549, 20.041443], [2.978129, 4.076707, 12.486181], [2.978129, 4.076707, 15.508286], [2.978129, 4.076707, 18.530391], [0.004261, 7.948561, 12.486181], [0.004261, 7.948561, 15.508286], [0.004261, 7.948561, 18.530391], [0.004261, 7.948561, 0.0], [1.295653, 1.781348, 10.975128], [1.295653, 1.781348, 13.997233], [1.295653, 1.781348, 17.019338], [1.295653, 1.781348, 20.041443], [1.540155, 10.031874, 13.997233], [1.540155, 10.031874, 17.019338], [1.540155, 10.031874, 20.041443], [4.304867, 0.977028, 12.486181], [4.304867, 0.977028, 15.508286], [4.304867, 0.977028, 18.530391], [-1.437656, 10.811824, 12.486181], [-1.437656, 10.811824, 15.508286], [-1.437656, 10.811824, 18.530391], [-1.437656, 10.811824, 0.0], [0.067707, 5.015073, 10.975128], [0.067707, 5.015073, 13.997233], [0.067707, 5.015073, 17.019338], [0.067707, 5.015073, 20.041443], [2.979221, 7.245262, 13.997233], [2.979221, 7.245262, 17.019338], [2.979221, 7.245262, 20.041443]]}, "structure_after_relaxing_A": {"symbols": ["O", "O", "O", "O", "O", "O", "O", "O", "O", "O", "O", "O", "O", "O", "O", "O", "O", "O", "O", "O", "O", "O", "O", "O", "O", "O", "O", "O", "O", "O", "O", "O", "O", "O", "O", "O", "O", "O", "O", "O", "O", "O", "In", "In", "In", "In", "In", "In", "In", "Al", "Al", "Al", "Al", "Al", "Al", "Al", "Ga", "Ga", "Ga", "Ga", "Ga", "Ga", "Ga", "Ga", "Ga", "Ga", "Ga", "Ga", "Ga", "Ga", "O", "O", "O", "O", "O", "O", "O", "O", "O", "O", "O", "O", "O", "O", "O", "O", "O", "O", "O", "O", "O", "O", "O", "O", "O", "O", "O", "O", "O", "O", "O", "O", "O", "O", "O", "O", "O", "O", "O", "O", "O", "O", "In", "In", "In", "Al", "Al", "Al", "Al", "Al", "Al", "Al", "Al", "Al", "Al", "Al", "Ga", "Ga", "Ga", "Ga", "Ga", "Ga", "Ga", "Ga", "Ga", "Ga", "Ga", "Ga", "Ga", "Ga"], "cell": [[5.79, 0.0, 0.0], [-2.845791, 11.933369, 0.0], [0.0, 0.0, 21.552496]], "positions": [[0.176505, 1.812639, 0.045922], [0.191305, 1.809218, 3.138556], [0.192921, 1.828492, 6.271502], [0.183836, 1.812744, 9.389118], [2.683345, 1.888256, 3.117008], [2.680465, 1.868824, 6.271502], [2.678218, 1.8876, 9.410996], [0.138949, 6.045039, 0.068453], [0.146535, 5.819225, 3.169015], [0.095822, 5.790957, 6.271502], [0.145924, 5.815816, 9.359702], [2.912833, 6.205764, 3.097017], [2.848387, 6.142412, 6.271502], [2.914126, 6.207334, 9.427967], [0.19213, 9.888433, 0.010215], [0.252811, 10.046301, 3.127345], [0.263744, 10.064546, 6.271502], [0.248163, 10.039282, 9.409695], [2.750641, 10.0574, 3.124891], [2.751288, 10.104877, 6.271502], [2.744781, 10.039644, 9.405127], [4.296545, -0.008795, 1.580895], [4.326256, 0.040013, 4.703627], [4.321931, 0.023846, 7.835694], [1.477583, 3.742971, 1.574661], [1.485888, 3.699715, 4.703627], [1.488263, 3.698715, 7.837167], [1.474041, 3.7401, 10.947887], [4.341594, 3.946552, 1.592106], [4.295087, 3.873582, 4.703627], [4.292336, 3.872246, 7.838382], [-1.232785, 8.022583, 1.360293], [-1.350878, 8.059787, 4.703627], [-1.349399, 8.082787, 7.85136], [-1.245801, 8.028962, 11.168007], [1.392023, 8.18936, 1.448572], [1.458321, 8.233654, 4.703627], [1.438264, 8.228618, 7.851027], [-1.382326, 11.879789, 1.570872], [-1.382047, 11.893356, 4.703627], [-1.382874, 11.890192, 7.839432], [-1.389072, 11.876122, 10.948453], [2.983915, 4.041234, 0.034742], [2.953317, 4.049715, 3.129365], [2.950402, 4.005605, 6.271502], [2.949441, 4.052851, 9.402442], [-0.033785, 7.923732, 3.084177], [-0.006193, 7.927764, 6.271502], [-0.04107, 7.915088, 9.458433], [1.303706, 1.783725, 1.584576], [1.303401, 1.771636, 4.703627], [1.303321, 1.774813, 7.83805], [1.596355, 10.102977, 1.576009], [1.640808, 10.161733, 4.703627], [1.627017, 10.139856, 7.828289], [1.586436, 10.099896, 10.94329], [4.322638, 0.987294, 0.036507], [4.326174, 1.004027, 3.130156], [4.335593, 1.008065, 6.271502], [4.320946, 1.002325, 9.394737], [-1.405406, 10.919827, 3.139004], [-1.391384, 10.925304, 6.271502], [-1.413241, 10.903454, 9.390292], [0.056316, 4.928804, 1.551671], [0.027456, 4.811748, 4.703627], [0.026422, 4.807582, 7.827627], [2.950881, 7.193563, 1.516542], [2.916753, 7.121621, 4.703627], [2.913549, 7.143938, 7.835404], [2.944128, 7.193654, 11.003062], [0.173709, 1.812199, 12.467297], [0.161648, 1.794958, 15.508286], [0.166421, 1.797218, 18.541308], [2.679103, 1.888512, 12.486165], [2.673943, 1.900248, 15.508286], [2.678542, 1.905314, 18.536422], [2.683462, 1.893046, 0.026896], [0.130978, 6.045188, 12.444156], [0.14448, 6.068286, 15.508286], [0.15169, 6.063893, 18.542561], [2.883138, 6.15099, 12.50512], [2.919222, 6.204329, 15.508286], [2.917728, 6.203113, 18.532506], [2.888312, 6.158347, 0.00608], [0.191033, 9.887922, 12.50052], [0.187159, 9.857999, 15.508286], [0.185905, 9.859852, 18.541158], [2.713921, 10.024974, 12.480285], [2.715973, 9.954465, 15.508286], [2.714119, 9.967864, 18.54568], [2.716414, 10.035811, 0.033437], [1.448631, 11.920531, 10.938371], [1.421907, 11.881227, 13.991934], [1.419859, 11.862389, 17.019338], [1.422857, 11.887344, 20.062198], [1.460748, 3.777912, 13.99407], [1.460451, 3.779613, 17.019338], [1.465677, 3.779294, 20.06478], [4.34221, 3.933928, 10.93061], [4.387166, 3.981417, 13.993098], [4.383364, 3.977913, 17.019338], [4.385878, 3.992795, 20.066741], [-1.1439, 7.978665, 14.02291], [-1.143533, 7.99454, 17.019338], [-1.136646, 7.970756, 20.029714], [1.384236, 8.182183, 11.080086], [1.341471, 8.134728, 13.994891], [1.336253, 8.132094, 17.019338], [1.348907, 8.138796, 20.062617], [-1.395944, 11.859277, 13.998635], [-1.394857, 11.852549, 17.019338], [-1.391743, 11.86584, 20.061661], [2.98054, 4.036119, 12.480152], [2.978129, 4.076707, 15.508286], [2.983181, 4.073491, 18.542808], [0.009695, 7.968869, 12.542981], [0.004261, 7.948561, 15.508286], [0.004531, 7.951007, 18.52392], [0.012463, 7.969425, -0.032563], [1.30155, 1.779297, 10.934051], [1.296902, 1.779755, 13.993699], [1.295653, 1.781348, 17.019338], [1.296857, 1.786171, 20.064616], [1.544497, 10.055241, 13.985922], [1.540155, 10.031874, 17.019338], [1.547591, 10.057365, 20.069891], [4.320646, 0.989347, 12.473586], [4.304867, 0.977028, 15.508286], [4.308268, 0.978463, 18.53639], [-1.424594, 10.839588, 12.46885], [-1.437656, 10.811824, 15.508286], [-1.436445, 10.82524, 18.546015], [-1.419909, 10.847348, 0.043591], [0.052316, 4.920389, 10.969828], [0.07257, 5.018709, 13.987881], [0.067707, 5.015073, 17.019338], [0.07697, 5.024285, 20.069738], [2.97935, 7.230064, 13.99384], [2.979221, 7.245262, 17.019338], [2.983243, 7.224789, 20.056135]]}}, "run_times": ["r²SCAN relaxation of a strained layer in the DFT code, 2 runs (20 atoms): 18 to 53 s each on 16 vCPUs (AMD EPYC, Intel Xeon).", "r²SCAN bands and permittivity of a strained layer in the DFT code, 2 runs (20 atoms): 78 to 137 s each on 16 vCPUs (AMD EPYC, Intel Xeon).", "r²SCAN, HSE06, dielectric-dependent hybrid and spin–orbit levels of a strained layer in the DFT code, 2 runs (20 atoms): 57 to 141 s each on 16 vCPUs (AMD EPYC).", "r²SCAN relaxation of the superlattice (140 atoms): 103 s on 16 vCPUs (AMD EPYC)."]}